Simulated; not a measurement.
{"formula": "ZrIrSn", "space_group": "P-62c", "property": "Mössbauer parameters", "of": {"nucleus": "193Ir"}, "method": {"name": "r²SCAN", "program": "dft", "known_error": "These runs use's own PAW data, which differ from the ground state's."}, "notes": ["Spin–orbit coupling is left out, which can move the gradients at and beside Ir and Sn. In our tests it moved some heavy elements' by next to nothing, and Bi's in Bi₂Se₃ by over half."], "structure": {"cell": {"a": 7.343, "c": 7.405}, "sites": [["Zr", "6h", 0.0185, 0.4045, 0.25], ["Ir", "2b", 0, 0, 0.25], ["Ir", "4f", "1/3", "2/3", 0.5385], ["Sn", "6g", 0.7299, 0, 0]], "relaxed_in": "r²SCAN", "starting_structure": "a calculated one from the Materials Project"}, "values": {"sites": {"Ir1": {"isomer_shift_mm_per_s": 0.47, "quadrupole_splitting_mm_per_s": 2.99, "Vzz_1e21_V_per_m2": 19.4, "asymmetry": 0, "Vzz_axis": "along c"}, "Ir2": {"isomer_shift_mm_per_s": 0.47, "quadrupole_splitting_mm_per_s": 1.91, "Vzz_1e21_V_per_m2": 12.4, "asymmetry": 0, "Vzz_axis": "along c"}}, "mean_isomer_shift_mm_per_s": 0.47}, "ground_state": {"method": "r²SCAN", "program": "dft", "energy_above_hull_meV_per_atom": 0, "magnetic_order": "none"}, "notes_on_the_results": {"notes": ["The parameters are for atoms at rest. Velocities are for the γ ray of 73 keV. The splitting has the sign of eQVzz, for the ground level's tabulated quadrupole moment Q of +751 mb (Stone, IAEA, INDC(NDS)-0833, 2021). A site's number counts its element's sites in the structure's order.", "By Löwdin's projections in the DFT code, Ir1's d orbitals hold 8.14 electrons, and dxy + dx²−y² − (dxz + dyz)/2 − dz² is −0.04, with z along the axis of Vzz; Ir2's d orbitals hold 8.08 electrons, and dxy + dx²−y² − (dxz + dyz)/2 − dz² is +0.03, with z along the axis of Vzz. These counts move charge from anions to cations, so they compare only between sites with like neighbours, and to about 0.03 electron. A positive imbalance makes Vzz more positive, but uneven p orbitals, which aren't counted, often outweigh it.", "The isomer shift is against Ir metal, from the density at the nucleus by a straight line that is fitted to the measured shifts of 7 sites. So few sites make the known error itself unsure, and five of them are complex ions, which we calculated in salts of our own choice.", "The remaining notes are on the crystal's structure and ground state.", "Spin–orbit coupling takes the ground state's density of states at the Fermi level from 0.42 to 0.33 per eV per atom."]}, "run_times": {"this_property": ["r²SCAN single point with electric field gradients (18 atoms, 9×9×9 k-mesh): 67 s on 4 vCPUs (AMD EPYC).", "r²SCAN single point with electric field gradients on a coarser k-mesh as a check (18 atoms, 7×7×7 k-mesh): 1.8 min on 4 vCPUs (Intel Xeon).", "r²SCAN single point (18 atoms, 7×7×7 k-mesh): 24 s on 16 vCPUs (AMD EPYC).", "Together these used 18 vCPU-minutes."]}}